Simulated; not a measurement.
{"formula": "Tb3WO6(BO3)", "space_group": "P6_3", "property": "point defect", "of": {"defect": "Tb vacancy"}, "method": {"name": "r²SCAN supercell at one k-point, searched from several starting structures in PBEsol, corrected for its size, and set against HSE06's band edges", "program": "VASP 6.6.1, with our DFT code for the band edges and the permittivity, and pydefect 0.10.1 for the correction", "known_error": "This sort of defect wasn't checked systematically, but donors' levels deeper than 0.1 eV were 0.4 eV from measured ones on average, and anion vacancies' 0.6 eV, and localised holes were up to 0.8 eV too deep; formation energies were 0.5 eV off for Schottky and Frenkel pairs, nearly all in halides, and a like calculation of neutral oxygen vacancies was 0.8 eV off."}, "notes": ["Charges from +3 to −3 were calculated, in a supercell of 84 atoms whose images lie 10.0 Å apart. There, at one mean-value k-point, away from Γ, VASP relaxed 79 defect structures with PBEsol, and then, with r²SCAN, the best at each charge that the defect held. A relaxation stops, often at its first step in the second functional, once it is predicted to gain under 4 meV more in the first or 8 meV in the second, and that gain is counted. One that runs out of steps may have up to 50 meV left. The size correction (after Kumagai and Oba) uses a static permittivity of 14.2 to 15.8 by axis.", "At a charge of −1 or above, the vacancy's holes can bond the anions around it in many ways. So further starting structures brought those anions together, or moved one towards the empty site. The most promising new structures, if any, were also relaxed in r²SCAN, and count where it finds them clearly lower. A still lower one isn't ruled out. A real Tb ion may take a hole itself, and turn tetravalent, so a state or level that has holes on other atoms may not be real.", "The remaining notes are on the crystal's structure and ground state.", "Tb is calculated as trivalent, with its 4f electrons held in the core, so their moment and levels are left out. Its PAW file is pslibrary's, regenerated with an added f projector that was set by agreement with VASP.", "Tb's filled 4f level can really lie above the anions' bands, and narrow the gap greatly.", "The gap in r²SCAN is usually too narrow, unless a real 4f level lies inside it.", "The ground state's values with spin–orbit coupling are our DFT code's without it, plus the changes that VASP finds in r²SCAN, since our DFT code can't add it with our PAW files that hold 4f electrons in the core."], "caution": "Some of these results are doubtful; see the notes after them.", "structure": {"cell": {"a": 8.478, "c": 5.363}, "sites": [["Tb", "6c", 0.0833, 0.358, 0], ["W", "2b", "1/3", "2/3", 0.458], ["B", "2a", 0, 0, 0.3368], ["O", "6c", 0.0523, 0.181, 0.3462], ["O", "6c", 0.1337, 0.619, 0.2245], ["O", "6c", 0.1977, 0.7315, 0.6653]], "relaxed_in": "r²SCAN", "starting_structure": "a calculated one from the Materials Project"}, "values": {"host_band_gap_eV": 4.86, "stable_charges": [2, 1, -1, -2, -3], "further_charges_may_be_stable": true, "transition_levels": [{"charges": "+2/+1", "above_valence_band_eV": 1.43, "below_conduction_band_eV": 3.43}, {"charges": "+1/-1", "above_valence_band_eV": 1.51, "below_conduction_band_eV": 3.35}, {"charges": "-1/-2", "above_valence_band_eV": null, "below_conduction_band_eV": null}, {"charges": "-2/-3", "above_valence_band_eV": 2.09, "below_conduction_band_eV": 2.77, "kind": "hole localised at the defect"}], "formation_energy_with_fermi_level_at_valence_band_top_eV": {"+2": 2.98, "+1": 4.41, "0": 5.94, "-1": 7.43, "-2": 9.02, "-3": 11.11}, "formation_energy_with_fermi_level_in_mid_gap_eV": 3.82, "growth_for_these_energies": {"favours_the_defect": "most", "chemical_potentials_from_elements_at_0_K_eV": {"Tb": -8.62}, "in_equilibrium_with": ["O₂ gas at 1000 K and 1 bar", "solid Tb₂WO₆ from the Materials Project", "solid Tb₂W₃O₁₂ from the Materials Project"]}, "opposite_growth": {"chemical_potentials_from_elements_at_0_K_eV": {"Tb": -4.5}, "in_equilibrium_with": ["elemental W", "solid Tb₂WO₆ from the Materials Project", "solid Tb₆WO₁₂ (structure by analogy)"], "adds_to_formation_energy_eV": 4.12}, "unpaired_electrons_outside_4f_shells": {"+2": 1, "+1": 0, "-1": 0, "-2": 1, "-3": 0}, "capture_of_a_carrier": {"charge_before": -2, "captures": "electron", "zero_phonon_line_eV": 2.77, "relaxation_energy_eV": 1.66, "mean_phonon_energy_meV": 51, "huang_rhys_factor": 32.5, "classical_barrier_to_nonradiative_capture_eV": 0.18, "emission_peak_if_radiative_eV": 1.11, "emission_width_at_300_K_eV": 0.79}}, "ground_state": {"method": "r²SCAN", "program": "our DFT code", "energy_above_hull_meV_per_atom": 3, "magnetic_order_without_4f_moments": "none"}, "notes_on_the_results": {"notes": ["Aligned by the mean electrostatic potential, HSE06's valence-band top lies 0.74 eV below r²SCAN's, and its conduction-band bottom 0.40 eV above r²SCAN's, whose gap is 3.72 eV with the supercell's settings. These values leave out spin–orbit coupling, which narrows the ground state's gap by 0.06 eV. The 4f electrons of Tb are held in the core, so any band edge, level or trapping that they would bring is left out. Unless it is said below, a deep level stays put while those edges move, so its depth changes by that edge's shift.", "The level (+1/−1) takes more than one electron at once, but there the charge 0 lies 0.02 eV higher, so near that a negative U isn't shown. The level (−1/−2) isn't settled, since if the localised hole comes out too deep, it comes out too near the valence band. The crossing (−1/−3) doesn't depend on that, and lies 1.84 eV above the valence-band top. At the level (−2/−3) the hole is localised on a pair of O that were 2.63 Å apart. Its energy is taken from the orbital that it empties, in the distorted cell with that orbital filled, since r²SCAN would spread it out, and moves with the valence-band top from r²SCAN to HSE06.", "At a charge of −3, its 8 nearest O (at first 2.26 to 2.60 Å away) move by up to 0.3 Å outwards. At a charge of −1, one O atom nearby moves 1.6 Å, and then has 1 O at 1.49 Å. At a charge of +1, one O atom nearby moves 3.0 Å, into the empty site, and then has 2 O at 1.39 to 1.51 Å. At a charge of +2, with one unpaired electron and 61% of the atoms' spin on two O, one O atom nearby moves 3.0 Å, into the empty site, and then has 2 O at 1.30 to 1.54 Å, while one other O atom moves 1.9 Å towards the site. At a charge of −2 the defect has the localised hole. It is shared by two O, which close from 2.63 to 2.27 Å and hold 61% and 26% of its orbital.", "The competing phases have Tb only as trivalent, so a real phase with another valence could raise the defect's least cost. These energies put the crystal 3 meV per atom above its competing phases of other formulas, which is within the functional's error, so it is taken as level with them, which narrows the chemical potentials' range or fixes them.", "At a charge of −2 the defect can capture an electron from the conduction-band bottom, which frees 2.77 eV. The atoms then move, by 4.3 amu^½ Å in mass-weighted distance, and give 1.66 eV to phonons, so the emission peaks at 1.11 eV. Of that relaxation, 0.30 eV is the correction for the cell's size, mostly for the ions' polarisation beyond it. The motion and its forces are only those within the cell. By the forces that set off that motion, the phonons' mean energy is 51 meV, and so the Huang–Rhys factor is 32. That makes the band 0.69 eV wide at half its height in the cold, and 0.79 eV at 300 K. The two states' parabolas cross 0.18 eV up, which is the classical barrier to capture without light. Any error in HSE06's gap passes into these energies. Stiff modes rule the phonons' mean energy, so the Huang–Rhys factor is a lower bound. The electron is taken from its band's edge, though by this method it first traps itself in this crystal, by 0.55 eV, which would lower the zero-phonon line by as much. In our tests in GaN, this method's emission peaks were 0.15 to 0.9 eV too low.", "These further numbers aren't settled. A state at a charge of +3 isn't counted, since this method can't put a further, loosely held hole on the same footing as the trapped first one. If it is counted, then by r²SCAN's own states, at +3, +2, +1, 0, −1, −2 and −3, without the trapped one, (+3/+2) lies 0.16 eV above the valence-band top.", "With the Fermi level at the valence-band top, W on Tb's site and a distant vacancy of W together cost 5.1 eV less, so there this vacancy may turn into such a pair. By this method a hole also traps itself in the perfect crystal, by 0.75 eV, so no more than the rest of its depth binds it to the defect.", "These numbers aren't settled, and are only for information. Counted from the valence-band top, the runs put the level (−1/−2) at 1.59 eV.", "O₂ is taken as no richer than at 1000 K and 1 bar, and all else is at 0 K. With the Fermi level less than 1.16 eV below the conduction-band bottom its energy is below zero, so it would form until it had pushed the Fermi level back.", "The size correction reaches 1.8 eV, so the energy at a charge of −3 is less sure. The charge −2 is stable by only 0.25 eV, which is within this method's error, so it may not be stable at all. Only the nearest neighbours are listed, so longer bonds may be left out. In such a compound of W, HSE06's gap may be too wide as well as too narrow, and the levels' depths err with it. The edges' error also passes into the formation energies of charged states, and of those with a shallow or localised carrier."]}, "run_times": {"this_property": ["Our DFT code, r²SCAN single point (28 atoms, 45 k-points): 21 s on 4 vCPUs (AMD EPYC).", "Our DFT code, HSE06 single point with band energies (28 atoms, 36 k-points, bands at 2 k-points): 3.3 min on 16 vCPUs (Intel Xeon).", "Our DFT code, r²SCAN single point with band energies (28 atoms, 96 k-points, bands at 4 k-points): 22 s on 4 vCPUs (Intel Xeon).", "Our DFT code, r²SCAN DFPT Γ-point phonons, permittivity and Born charges with their ground state (28 atoms, 45 k-points): 39 min on 4 vCPUs (AMD EPYC 9R45).", "pydefect, finite-size charge corrections, 99 runs: 2 to 4 s each on 4 vCPUs, summing to 4.2 min.", "Its runs, timed or not, include those on the perfect crystal, and any on an element, but not those behind its hull of competing phases."]}}